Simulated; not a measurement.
{"formula": "Ti3Fe2In", "space_group": "P4/mmm", "property": "magnetic ordering temperature, exchange couplings and magnons", "method": {"name": "r²SCAN linear response, with a classical Monte Carlo", "program": "The DFT code and UppASD 6.0.2"}, "notes": ["The spins are turned slightly, with all the electrons free to relax, and the energy is mapped on E = −Σ J e·e over pairs of unit vectors, so a positive J favours parallel spins.", "The response is on a k-mesh of 972 points, with 72 empty bands and a smearing of 0.1 eV.", "The model leaves out anisotropy, which can hold a collinear order against a small gain.", "The Curie–Weiss temperature is much rougher than an ordering temperature, and can have the wrong sign where couplings compete.", "A coupling's neighbours are the number of such pairs that an atom of its first site has, on average.", "An element's sites are numbered as they come in the structure.", "The remaining notes are on the crystal's structure and ground state.", "r²SCAN puts the magnetic metals Cr, Fe and Co too low in energy beside many of their compounds, so one that has been made can seem unstable, most of all where that element is among its competing phases.", "r²SCAN can give a metal moments that are too large, or that the real one lacks, and can choose the wrong order."], "caution": "Some of these results are doubtful; see the notes after them.", "values": {"curie_temperature_K": null, "mean_field_temperature_K": null, "curie_weiss_temperature_K": 1210, "model_keeps_the_order": false, "magnon_bandwidth_meV": null, "mean_spins_within_spheres_μB": {"Fe": 1.96}, "chief_couplings": [{"pair": "Fe–Fe", "distance_Å": 3.08, "neighbours": 1, "J_meV": 56.8}, {"pair": "Fe–Fe", "distance_Å": 3.08, "neighbours": 4, "J_meV": 39.8}, {"pair": "Fe–Fe", "distance_Å": 4.35, "neighbours": 4, "J_meV": 8.8}, {"pair": "Fe–Fe", "distance_Å": 4.35, "neighbours": 4, "J_meV": 5.5}, {"pair": "Fe–Fe", "distance_Å": 5.33, "neighbours": 4, "J_meV": 1.8}, {"pair": "Fe–Fe", "distance_Å": 6.15, "neighbours": 4, "J_meV": 7.1}, {"pair": "Fe–Fe", "distance_Å": 6.73, "neighbours": 1, "J_meV": -3.2}]}, "structure": {"cell": {"a": 3.077, "c": 9.799}, "sites": [["Ti", "1a", 0, 0, 0], ["Ti", "2g", 0, 0, 0.2939], ["Fe", "2h", 0.5, 0.5, 0.1566], ["In", "1d", 0.5, 0.5, 0.5]], "relaxed_in": "r²SCAN", "starting_structure": "a guess, made by putting other elements into a known structure and scaling its cell"}, "ground_state": {"method": "r²SCAN", "program": "dft", "energy_above_hull_meV_per_atom": 26, "magnetic_order": "ferrimagnetic", "kind_of_order_is_decided_in_this_method": false}, "notes_on_the_results": {"notes": ["In this calculation it is a metal. The moments on Ti1 (0.83 μB) and Ti2 (0.64 μB) count as induced, and not as spins.", "All of one atom's couplings add up to: Fe +313 meV. The model fades them out between 7 and 14 Å, and each sum is of the faded ones, though the chief couplings are given whole.", "Cooled in UppASD, the model ends in another collinear order, 3.8 meV per spin below this order. That gain is 2.4% of the cooled state's energy. In that state the Fe–Fe pairs at 6.73 Å that are parallel in this order have a mean cosine of −1.00, and the Fe–Fe pairs at 9.80 Å that are parallel in this order have a mean cosine of −1.00.", "In a classical Monte Carlo (UppASD) the cooled state orders at 902 K, against 1240 K in mean field. Since that state isn't the collinear order that was calculated, neither of its temperatures is given as a value.", "The remaining notes are on the crystal's structure and ground state.", "The magnetic order is undecided, since the lowest states are too close to rank with confidence."]}, "run_times": {"this_property": ["r²SCAN single point (6 atoms, 144 k-points, spin-polarised, light settings): 7 s on 4 vCPUs (AMD EPYC).", "r²SCAN single point with exchange couplings (6 atoms, 972 k-points, spin-polarised): 5.5 min on 16 vCPUs (AMD EPYC).", "UppASD, classical Heisenberg Monte Carlo temperature scan with the model's ground state (2 spins and 257 couplings per cell, supercells of some thousands of spins): 62 s on 16 vCPUs (AMD EPYC).", "Together these used 1.7 vCPU-hours."]}}